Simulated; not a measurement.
{"formula": "Rh2PdIn3", "space_group": "P4/mmm", "property": "plasma frequency and Fermi velocity", "method": {"name": "r²SCAN", "program": "The DFT code and BoltzTraP2 26.3.1", "known_error": "In our tests on 28 metals, its plasma frequencies missed the measured ones by 13% in the median and were mostly too high, most of all in the magnets Fe and FeSn, at 1.7 and 2.6 times the measured."}, "notes": ["BoltzTraP2 interpolated the bands from 462 irreducible k-points. The sums over the Fermi surface are at 300 K, without spin–orbit coupling. The plasma frequency is Drude's, unscreened. All electrons are taken to have one mean free path λ, which isn't calculated. Correlations that make electrons heavier are left out."], "values": {"plasma_frequency_eV": 4.94, "rms_fermi_velocity_1e5_m_per_s": 6.0, "resistivity_times_mean_free_path_1e-16_ohm_m2": 14.0, "lowest_plasma_frequency_eV": 4.46, "highest_plasma_frequency_eV": 5.79, "resistivity_times_mean_free_path_along_best_axis_1e-16_ohm_m2": 11.4, "resistivity_times_mean_free_path_along_worst_axis_1e-16_ohm_m2": 15.8}, "structure": {"cell": {"a": 3.141, "c": 10.208}, "sites": [["Rh", "2g", 0, 0, 0.3363], ["Pd", "1a", 0, 0, 0], ["In", "1d", 0.5, 0.5, 0.5], ["In", "2h", 0.5, 0.5, 0.1724]], "relaxed_in": "r²SCAN", "starting_structure": "a calculated one from the Alexandria database"}, "ground_state": {"method": "r²SCAN", "program": "dft", "energy_above_hull_meV_per_atom": 9, "magnetic_order": "none"}, "notes_on_the_results": {"notes": ["The plasma frequency is 4.46 eV in the ab plane and 5.79 along c, with a root mean square of 4.94. On their own k-mesh, these sums have 0.44 states per eV and atom at the Fermi level.", "The resistivity times λ is 15.8 × 10⁻¹⁶ Ω m² in the ab plane and 11.4 along c, with a harmonic mean of 14.0."]}, "run_times": {"this_property": ["r²SCAN single point with band energies, 4 runs (6 atoms, 486 k-points): from 11 s (bands at 84 k-points) to 27 s (bands at 320 k-points) on 4 vCPUs (AMD EPYC), summing to 79 s.", "r²SCAN single point with band energies (6 atoms, 486 k-points, bands at 462 k-points): 8 s on 16 vCPUs (AMD EPYC).", "BoltzTraP2, band interpolation and Boltzmann transport, 3 runs (6 atoms, 6 bands): from 9 s (84 irreducible k-points) to 15 s (462 irreducible k-points) on 4 vCPUs (AMD EPYC), summing to 36 s.", "Together these used 9.8 vCPU-minutes."]}}